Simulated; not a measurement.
{"formula": "FrMnMo2O8", "space_group": "C2/m", "property": "band gap", "method": {"name": "HSE06, without phonons or spin–orbit coupling, but for the values that name the coupling", "program": "dft", "known_error": "In our tests on 44 magnetic insulators of 3d metals, HSE06 missed the measured gap, mostly an edge of absorption, by 0.7 eV on average, and was usually too wide."}, "notes": ["Whether the gap is direct is judged in the zone of the magnetic cell, which is twice as large as the crystal's primitive cell and folds its bands.", "Excitations within a partly filled d shell can absorb light far below this gap.", "That is with the moments along c, and is only an estimate, since a magnet's band edges may be other states in the two methods.", "The remaining notes are on the crystal's structure and ground state.", "Nearly all the compounds of Fr from which the hull is built are copies of like elements' compounds, so a missing competing phase is likelier than usual.", "r²SCAN+U can choose the wrong magnetic order, or give one to a crystal that really has none."], "structure": {"cell": {"a": 9.719, "b": 5.662, "c": 8.607, "beta": 91}, "sites": [["Fr", "2a", 0, 0, 0], ["Mn", "2c", 0, 0, 0.5], ["Mo", "4i", 0.3639, 0, 0.686], ["O", "4i", 0.2161, 0, 0.5698], ["O", "4i", 0.3212, 0, 0.88], ["O", "8j", 0.0343, 0.2388, 0.3471]], "relaxed_in": "r²SCAN+U (U = 1.7 eV on Mn and 2.7 eV on Mo)", "starting_structure": "a guess, made by putting other elements into another crystal's structure, with its cell estimated from like compounds, by learned potentials and a fit to DFT's volumes"}, "values": {"band_gap_eV": 3.16, "gap_type": "indirect, but nearly direct", "least_direct_gap_eV": 3.19, "band_gap_with_spin_orbit_eV": 3.16, "sizes_of_the_largest_moments_within_atomic_spheres_μB": {"Mn": 3.32}}, "ground_state": {"method": "r²SCAN+U", "program": "dft", "energy_above_hull_meV_per_atom": 3, "band_gap_eV": 1.74, "band_gap_with_spin_orbit_eV": 1.73, "magnetic_order": "antiferromagnetic"}, "notes_on_the_results": {"notes": ["Spin–orbit coupling doesn't change the gap in r²SCAN+U on this structure, and so is taken not to change HSE06's."]}, "run_times": {"this_property": ["HSE06 single point with band energies (24 atoms, 8 k-points, bands at 4 k-points, spin-polarised): 58 s on 32 vCPUs (Intel Xeon)."]}}